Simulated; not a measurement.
{"formula": "CrSbS4", "space_group": "C2/m", "property": "altermagnetism and spin splitting", "method": {"name": "r²SCAN+rVV10", "program": "dft", "known_error": "Its classing of a given order agreed with a second analysis for all 137 antiferromagnets in our tests, so it is as sure as the calculated order and structure."}, "notes": ["The values leave out spin–orbit coupling.", "The remaining notes are on the crystal's structure and ground state.", "Without a U, the gap in r²SCAN+rVV10 of a compound with moments on an open d shell can be several times too narrow.", "r²SCAN+rVV10 can choose the wrong magnetic order, or give one to a crystal that really has none."], "values": {"is_altermagnet": false, "largest_spin_moment_within_a_sphere_μB": 2.68}, "structure": {"cell": {"a": 13.066, "b": 3.55, "c": 6.092, "beta": 116.8}, "sites": [["Cr", "2a", 0, 0, 0], ["Sb", "2d", 0, 0.5, 0.5], ["S", "4i", 0.1233, 0, 0.8015], ["S", "4i", 0.3851, 0, 0.7304]], "relaxed_in": "r²SCAN+rVV10", "starting_structure": "a calculated one from the Open Quantum Materials Database"}, "ground_state": {"method": "r²SCAN+rVV10", "program": "dft", "energy_above_hull_meV_per_atom": 19, "magnetic_order": "antiferromagnetic"}, "notes_on_the_results": {"notes": ["In the calculated order, spins are parallel out to 3.55 Å, and opposed in all of the Cr–Cr pairs at 6.09 Å and in none at 6.77 Å. The real crystal's pattern can be another.", "It isn't an altermagnet, since a translation takes one spin's atoms to the other's, which makes the two spins' bands the same at every k-point. None of the orders that were searched is one."]}}